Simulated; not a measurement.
{"formula": "WO3", "space_group": "P2_1/c", "property": "doping limits", "method": {"name": "r²SCAN supercells of the charged native defects, at one k-point, corrected for their size, and set against HSE06's band edges, with the energies of some that come near setting a limit from a larger supercell of 160 atoms", "program": "VASP 6.6.1, with our DFT code for the band edges and the permittivity, and pydefect 0.10.1 for the correction", "known_error": "Where two crystals' limits differed by 0.75 eV or more, the one with the lower value had reached the higher measured carrier density in 26 of 26 p-type pairs, mostly against three oxides, and 36 of 47 n-type ones, and in wide gaps the limits can be too hopeful by 0.7 eV or more."}, "notes": ["The limits are from vacancies of W and O; interstitial W and O; the antisites O on W and W on O. Net charges are in brackets, with any spin. With its electrons paired, each is taken at its usual charges, or, if it has none, at growing charges of both signs, up to one that is too great for it, and beyond 4 only as far as its ions' full charges lead. Unpaired electrons are tried where one of those states has a level for them. A listed state needn't be the defect's stable one anywhere in the gap, and at a high charge may include carriers that the host traps beside it. The supercell has 64 atoms, and its images lie 10.4 Å apart. There, at one mean-value k-point, away from Γ, VASP relaxed 48 defect structures with PBEsol, and then, with r²SCAN, each defect's best at each charge that it held. A relaxation stops, often at its first step in the second functional, once it is predicted to gain under 4 meV more in the first or 8 meV in the second, and that gain is counted. One that runs out of steps may have up to 50 meV left. The size correction (after Kumagai and Oba) uses a static permittivity of 10 to 60 by axis.", "A limit is the Fermi level at which the first of these native defects costs nothing, and says nothing of whether a dopant dissolves or is shallow.", "The remaining notes are on the crystal's structure and ground state.", "The gap in r²SCAN is typically 20 to 30% too narrow, by our tests."], "caution": "Some of these results are doubtful; see the notes after them.", "values": {"host_band_gap_eV": 3.09, "p_type_limit_above_valence_band_eV": 1.58, "n_type_limit_below_conduction_band_eV": -0.84, "growth_for_these_limits": "the best for each doping"}, "structure": {"cell": {"a": 5.285, "b": 5.193, "c": 7.742, "beta": 91.37}, "sites": [["W", "4e", 0.2458, 0.2351, 0.2139], ["O", "4e", 0.0395, 0.5372, 0.2827], ["O", "4e", 0.2482, 0.1849, 0.4941], ["O", "4e", 0.4687, 0.5315, 0.7173]], "relaxed_in": "r²SCAN", "starting_structure": "a calculated one from the Materials Project"}, "ground_state": {"method": "r²SCAN", "program": "our DFT code", "energy_above_hull_meV_per_atom": 0, "magnetic_order": "none"}, "notes_on_the_results": {"notes": ["Aligned by the mean electrostatic potential, HSE06's valence-band top lies 0.68 eV below r²SCAN's, and its conduction-band bottom 0.28 eV above r²SCAN's, whose gap is 2.12 eV with the supercell's settings. These values leave out spin–orbit coupling, which narrows the ground state's gap by 0.02 eV. HSE06 can make a gap this wide too narrow, and both limits too hopeful. In our tests the limits were up to 0.7 eV too hopeful in main-group oxides and nitrides, and the gaps fell shortest in salts, while those of titanates and a tantalate were about right. The chemical potentials are bounded by the crystal's competing phases, calculated in our DFT code with r²SCAN at 0 K, and by O₂ at 1000 K and 1 bar, with free energies from CODATA and the NIST-JANAF tables. Any lower form of its own formula is ignored.", "With r²SCAN, VASP also relaxed the defects that come within 0.2 eV of setting a limit in a larger supercell, of 160 atoms whose images lie 13.9 Å apart, and corrected them likewise. That changed their energies by +2.04 eV for W on O (8+), +0.91 eV for interstitial W (6+), +0.90 eV for interstitial W (7+, spin 1/2), +0.26 eV for the O vacancy (2+) and −0.28 eV for the W vacancy (6−). The results include those changes, while the structures and the other defects' energies are the first cell's. The first cell alone gave a p-type limit of 1.75 eV and an n-type limit of −0.89 eV. In our tests, doubling the cell once more moved such defects' pinning levels by 0.03 eV on average, either way, and by 0.16 at most.", "p-type limit: 1.58 eV, counted from the valence-band top into the gap. With the Fermi level there, interstitial W (6+) costs nothing. This is in the growth that favours p-type doping most, with chemical potentials, counted from the elements at 0 K, of −5.95 eV for W and −1.10 eV for O, in equilibrium with O₂ gas at 1000 K and 1 bar.", "In that growth, with the Fermi level at the valence-band top, the formation energies, in the order in which the donors would pin it, are −9.51 eV for interstitial W (6+), −11.93 eV for W on O (8+), −9.83 eV for interstitial W (7+, spin 1/2) and −2.68 eV for the O vacancy (2+). Interstitial W (6+) has 6 O at 1.79 to 2.12 Å, and 2 O atoms have moved 0.7 to 1.0 Å towards it.", "n-type limit: −0.84 eV, counted from the conduction-band bottom into the gap, and so inside the band. Only with the Fermi level there would the W vacancy (6−) cost nothing. This is in the growth that favours n-type doping most, with chemical potentials, counted from the elements at 0 K, of −2.36 eV for W and −2.30 eV for O, in equilibrium with solid W₉O₂₆ (structure by analogy). The limit depends on how stable solid W₉O₂₆ really is, for which only a predicted structure was used.", "In that growth, with the Fermi level at the conduction-band bottom, the formation energies, in the order in which the acceptors would pin it, are 5.05 eV for the W vacancy (6−), 6.87 eV for the W vacancy (5−, spin 1/2), 2.87 eV for interstitial O (2−), 10.25 eV for O on W (4−), 10.33 eV for O on W (3−, spin 1/2), 3.84 eV for interstitial O (−, spin 1/2) and 11.63 eV for O on W (2−). Around the W vacancy (6−), its 5 nearest O (at first 1.75 to 2.00 Å away) move about 0.2 Å outwards.", "O on W (2+) and O on W (+) are left out, since each doesn't hold that charge here, and takes electrons from the valence band or from distant atoms. W on O (2+), W on O (4+), W on O (6+), the W vacancy (7−), O on W (6−), O on W (5−), W on O (2−) and W on O (−) are left out, since each doesn't hold that charge here, and gives electrons to the conduction band or to distant atoms. Whether a defect holds a charge was tested only in PBEsol or r²SCAN, so a state that is left out might be held with the Fermi level between r²SCAN's band edge and HSE06's. The n-type limit lies beyond r²SCAN's own band edge, so such a state could pin the Fermi level sooner. Far inside a band, a charge state that wasn't calculated can form first. So may one that the defect doesn't hold at the band's edge. Such a limit can therefore be too hopeful, by up to about 1 eV."]}, "run_times": {"this_property": ["Our DFT code, r²SCAN single point (16 atoms, 48 k-points): 5 s on 4 vCPUs (AMD EPYC).", "Our DFT code, HSE06 single point with band energies (16 atoms, 48 k-points, bands at 4 k-points): 72 s on 16 vCPUs (Intel Xeon).", "Our DFT code, r²SCAN single point with band energies (16 atoms, 96 k-points, bands at 4 k-points): 7 s on 4 vCPUs (AMD EPYC).", "Our DFT code, r²SCAN DFPT Γ-point phonons, permittivity and Born charges with their ground state (16 atoms, 72 k-points, further k-points of its own for the field's response): 84 s on 16 vCPUs (Intel Xeon).", "pydefect, finite-size charge corrections, 64 runs: 1 to 3 s each on 4 vCPUs, summing to 2.2 min.", "Its runs, timed or not, include those on the perfect crystal, and any on an element, but not those behind its hull of competing phases."]}}